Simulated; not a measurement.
{"formula": "LaSbOSe2", "space_group": "P4/nmm", "property": "band gap", "method": {"name": "HSE06, without phonons or spin–orbit coupling, but for the values that name the coupling", "program": "dft", "known_error": "In our tests on 27 semiconductors to which it gave under 1 eV, HSE06 missed the measured gap by 0.2 eV on average."}, "notes": ["HSE06's band edges were sought on its k-mesh, at points where the ground state's bands lie at or near their edges, and where its own levels pointed to a narrower gap. So a place that symmetry doesn't fix is usually taken from those bands, and is only rough.", "The change that spin–orbit coupling makes to the gap is from HSE06 made self-consistent with it.", "In our tests on 16 gaps under 4 eV, HSE06 with the coupling was 0.2 eV narrower than measured on average, and it can be 1 eV narrower in an ionic crystal.", "Coordinates of k are in the reciprocal axes of the conventional cell.", "The remaining notes are on the crystal's structure and ground state.", "The ground state's two gaps alone don't show whether spin–orbit coupling has inverted the bands."], "caution": "Some of these results are doubtful; see the notes after them.", "values": {"band_gap_eV": 0.15, "gap_type": "direct", "valence_top_at": "near k = (0.48, 0, 0)", "conduction_bottom_at": "near k = (0.48, 0, 0)", "least_direct_gap_eV": 0.15, "band_gap_with_spin_orbit_eV": 0.0}, "measured": ["Measured: band gap 1.0 eV (powder, diffuse reflectance)."], "structure": {"origin_choice": 2, "cell": {"a": 4.074, "c": 14.41}, "sites": [["La", "2c", 0.25, 0.25, 0.0857], ["Sb", "2c", 0.25, 0.25, 0.632], ["O", "2a", 0.75, 0.25, 0], ["Se", "2c", 0.25, 0.25, 0.3903], ["Se", "2c", 0.25, 0.25, 0.8077]], "relaxed_in": "r²SCAN+rVV10", "starting_structure": "a calculated one, made by putting other elements into a structure from the Materials Project or the Crystallography Open Database and relaxing it with the learned potential PET-OMat"}, "ground_state": {"method": "r²SCAN+rVV10", "program": "dft", "energy_above_hull_meV_per_atom": 0, "band_gap_eV": 0.0, "band_gap_with_spin_orbit_eV": 0.05, "magnetic_order": "none"}, "notes_on_the_results": {"notes": ["With the coupling, any gap is under 0.05 eV.", "The remaining notes are on the crystal's structure and ground state.", "The ground state's bands, in r²SCAN+rVV10, touch or overlap only slightly, and that functional can close a real gap."]}, "run_times": {"this_property": ["HSE06 single point with band energies, 8 runs (10 atoms): from 24 s (50 k-points, bands at 9 k-points) to 82 s (98 k-points, bands at 11 k-points) on 16 vCPUs, summing to 5.2 min.", "HSE06+SOC single point with band energies (10 atoms, 50 k-points, bands at 2 k-points): 1.9 min on 32 vCPUs (AMD EPYC).", "Together these used 2.4 vCPU-hours."]}}